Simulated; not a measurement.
{"material": "amorphous Ga₀.₇Si₀.₃O₁.₆₅ on 4H-SiC", "family": "amorphous insulators on GaN and silicon carbide", "design": {"channel": "4H-SiC", "host": "Ga", "guest": "Si", "share": 0.3, "nitrogen": 0}, "what": "one periodic stack of amorphous Ga₀.₇Si₀.₃O₁.₆₅ and 4H-SiC(0001), with two interfaces", "formula": "Ga30C120H24O83Si133", "method": "Quenched from the melt with the learned potential PET-MAD, and partly relaxed in r²SCAN with the channel's inner planes held. The barriers use this stack's line-up, HSE06 edges for the channel, and dielectric-dependent PBE0 edges for the vibrating glass. The channel is two mirrored halves, whose backs are capped with hydrogen and face each other across a gap.", "check_against_measurements": {"summary": "Barriers for holes were compared with 18 photoemission values from three groups, mostly of simple oxides on GaN. A change of insulator within one group's values was 0.63 eV off, against 1.03 eV for predicting no change, but among the metal oxides alone it was hardly better than predicting no change. Barriers for electrons failed the same check (1.6 eV off, no better than no change), and oxynitrides, the interface's own dipole and the other properties are unchecked.", "properties": {"barrier for holes": {"bar": "missed, with an error in a change of 0.63 eV, where 0.5 was allowed and predicting no change gives 1.03", "least_change_taken_as_resolved": "0.65 eV"}}, "failed": {"barrier for electrons": "an error in a change of 1.63 eV, against a bar of 0.50 and 1.60 for predicting no change"}}, "known_limit": "Against 12 measured cases on GaN and SiC, ten of this method's conduction edges were within about 0.8 eV, as often high as low. MgO's was about 3 eV too low, and that of an oxide of Al and Ti 1.5 eV too high. So a change in the barrier for electrons between insulators was no better than predicting none.", "caveats": ["By our own rule, a cell is partly crystallised if its cations' strongest Bragg peak is over half a perfect crystal's. Glassy ones have 0.15 to 0.4 of it, and some lie between.", "The hybrid's gaps of these glasses can miss those of real films by about 2 eV either way. Silica's is 9.9 eV against a measured 8.9 (Afanas'ev and Stesmans, 2000), and MgO's barriers on GaN are 2.3 eV for holes and 0.1 for electrons, against a measured 1.2 and 2.8 (Supardan and colleagues, 2019)."], "quench_ps": 13.8, "partly_crystallised": false, "strongest_bragg_peak_of_the_cations": 0.193, "barriers_ev": {"electrons": -0.078, "holes": 2.973}, "r2scan_gap_at_one_k_point_ev": 1.857, "largest_force_left_ev_angstrom": 0.054, "structure_from_learned_potential": {"lattice_angstrom": [[9.228, 5.328, 0.0], [-9.228, 5.328, 0.0], [0.0, 0.0, 45.617]], "sites_fractional": [["Si", 0.0004, 0.5015, 0.6015], ["Si", 0.1681, 0.8364, 0.6], ["Si", 0.0021, 0.0038, 0.5995], ["Si", 0.1665, 0.335, 0.6023], ["Si", 0.3352, 0.6739, 0.6011], ["Si", 0.3333, 0.1711, 0.602], ["Si", 0.5035, 0.5038, 0.602], ["Si", 0.6713, 0.8346, 0.6011], ["Si", 0.5008, 0.003, 0.5997], ["Si", 0.6654, 0.3344, 0.602], ["Si", 0.8332, 0.6636, 0.6004], ["Si", 0.8325, 0.1674, 0.6014], ["C", 0.1667, 0.6683, 0.5868], ["C", 0.3339, 0.0042, 0.5867], ["C", 0.1685, 0.171, 0.5868], ["C", 0.334, 0.5039, 0.5888], ["C", 0.5037, 0.8362, 0.587], ["C", 0.5005, 0.3357, 0.5877], ["C", 0.6688, 0.6678, 0.5867], ["C", 0.8342, 0.0024, 0.5869], ["C", 0.6672, 0.1689, 0.5875], ["C", 0.8333, 0.4983, 0.5871], ["C", 0.0001, 0.8337, 0.5874], ["C", 0.0003, 0.3344, 0.588], ["Si", 0.1666, 0.6667, 0.5456], ["Si", 0.3333, 0.0011, 0.5456], ["Si", 0.1674, 0.168, 0.5457], ["Si", 0.3333, 0.5006, 0.5465], ["Si", 0.5006, 0.8335, 0.5457], ["Si", 0.5001, 0.3338, 0.5462], ["Si", 0.6667, 0.6666, 0.5457], ["Si", 0.8332, 0.0005, 0.5456], ["Si", 0.6667, 0.1672, 0.5458], ["Si", 0.833, 0.4994, 0.5458], ["Si", 1.0, 0.8332, 0.5457], ["Si", 0.0001, 0.3333, 0.5462], ["C", 0.1667, 0.5, 0.5319], ["C", 0.3333, 0.8333, 0.5319], ["C", 0.1667, 1.0, 0.5319], ["C", 0.3333, 0.3333, 0.5319], ["C", 0.5, 0.6667, 0.5319], ["C", 0.5, 0.1667, 0.5319], ["C", 0.6667, 0.5, 0.5319], ["C", 0.8333, 0.8333, 0.5319], ["C", 0.6667, 1.0, 0.5319], ["C", 0.8333, 0.3333, 0.5319], ["C", 0.0, 0.6667, 0.5319], ["C", 0.0, 0.1667, 0.5319], ["Si", 0.1667, 0.5, 0.4904], ["Si", 0.3333, 0.8333, 0.4904], ["Si", 0.1667, 1.0, 0.4904], ["Si", 0.3333, 0.3333, 0.4904], ["Si", 0.5, 0.6667, 0.4904], ["Si", 0.5, 0.1667, 0.4904], ["Si", 0.6667, 0.5, 0.4904], ["Si", 0.8333, 0.8333, 0.4904], ["Si", 0.6667, 1.0, 0.4904], ["Si", 0.8333, 0.3333, 0.4904], ["Si", 0.0, 0.6667, 0.4904], ["Si", 0.0, 0.1667, 0.4904], ["C", 0.1667, 0.6667, 0.4765], ["C", 0.3333, 0.0, 0.4765], ["C", 0.1667, 0.1667, 0.4765], ["C", 0.3333, 0.5, 0.4765], ["C", 0.5, 0.8333, 0.4765], ["C", 0.5, 0.3333, 0.4765], ["C", 0.6667, 0.6667, 0.4765], ["C", 0.8333, 0.0, 0.4765], ["C", 0.6667, 0.1667, 0.4765], ["C", 0.8333, 0.5, 0.4765], ["C", 0.0, 0.8333, 0.4765], ["C", 0.0, 0.3333, 0.4765], ["Si", 0.1667, 0.6667, 0.4352], ["Si", 0.3333, 0.0, 0.4352], ["Si", 0.1667, 0.1667, 0.4352], ["Si", 0.3333, 0.5, 0.4352], ["Si", 0.5, 0.8333, 0.4352], ["Si", 0.5, 0.3333, 0.4352], ["Si", 0.6667, 0.6667, 0.4352], ["Si", 0.8333, 0.0, 0.4352], ["Si", 0.6667, 0.1667, 0.4352], ["Si", 0.8333, 0.5, 0.4352], ["Si", 0.0, 0.8333, 0.4352], ["Si", 0.0, 0.3333, 0.4352], ["C", 1.0, 0.5, 0.4215], ["C", 0.1667, 0.8333, 0.4215], ["C", 0.0, 0.0, 0.4215], ["C", 0.1667, 0.3333, 0.4215], ["C", 0.3333, 0.6667, 0.4215], ["C", 0.3333, 0.1667, 0.4215], ["C", 0.5, 0.5, 0.4215], ["C", 0.6667, 0.8333, 0.4215], ["C", 0.5, 1.0, 0.4215], ["C", 0.6667, 0.3333, 0.4215], ["C", 0.8333, 0.6667, 0.4215], ["C", 0.8333, 0.1667, 0.4215], ["Si", 1.0, 0.5, 0.38], ["Si", 0.1667, 0.8333, 0.38], ["Si", 0.0, 0.0, 0.38], ["Si", 0.1667, 0.3333, 0.38], ["Si", 0.3333, 0.6667, 0.38], ["Si", 0.3333, 0.1667, 0.38], ["Si", 0.5, 0.5, 0.38], ["Si", 0.6667, 0.8333, 0.38], ["Si", 0.5, 1.0, 0.38], ["Si", 0.6667, 0.3333, 0.38], ["Si", 0.8333, 0.6667, 0.38], ["Si", 0.8333, 0.1667, 0.38], ["C", 0.1667, 0.6667, 0.3661], ["C", 0.3333, 0.0, 0.3661], ["C", 0.1667, 0.1667, 0.3661], ["C", 0.3333, 0.5, 0.3661], ["C", 0.5, 0.8333, 0.3661], ["C", 0.5, 0.3333, 0.3661], ["C", 0.6667, 0.6667, 0.3661], ["C", 0.8333, 0.0, 0.3661], ["C", 0.6667, 0.1667, 0.3661], ["C", 0.8333, 0.5, 0.3661], ["C", 0.0, 0.8333, 0.3661], ["C", 0.0, 0.3333, 0.3661], ["H", 0.1667, 0.6667, 0.3427], ["H", 0.3333, 0.0, 0.3427], ["H", 0.1667, 0.1667, 0.3427], ["H", 0.3333, 0.5, 0.3427], ["H", 0.5, 0.8333, 0.3427], ["H", 0.5, 0.3333, 0.3427], ["H", 0.6667, 0.6667, 0.3427], ["H", 0.8333, 0.0, 0.3427], ["H", 0.6667, 0.1667, 0.3427], ["H", 0.8333, 0.5, 0.3427], ["H", 0.0, 0.8333, 0.3427], ["H", 0.0, 0.3333, 0.3427], ["Si", 0.9992, 0.5024, 0.0018], ["Si", 0.1669, 0.8371, 0.9986], ["Si", 0.9999, 0.9997, 0.9998], ["Si", 0.1611, 0.338, 0.9991], ["Si", 0.3351, 0.6694, 0.0013], ["Si", 0.3307, 0.17, 0.9999], ["Si", 0.5015, 0.4995, 0.0008], ["Si", 0.6689, 0.836, 0.9993], ["Si", 0.4988, 0.9969, 0.9992], ["Si", 0.6671, 0.3334, 0.9993], ["Si", 0.8345, 0.6682, 1.0], ["Si", 0.8348, 0.1667, 0.0013], ["C", 0.1674, 0.6709, 0.0137], ["C", 0.3337, 0.0034, 0.0127], ["C", 0.1648, 0.1711, 0.0128], ["C", 0.3322, 0.4986, 0.0131], ["C", 0.502, 0.8348, 0.0141], ["C", 0.4991, 0.3322, 0.0138], ["C", 0.666, 0.6674, 0.0134], ["C", 0.8344, 0.9995, 0.0145], ["C", 0.6651, 0.1657, 0.0129], ["C", 0.8319, 0.5004, 0.0142], ["C", 0.0009, 0.8346, 0.0135], ["C", 0.9999, 0.336, 0.0147], ["Si", 0.1666, 0.6681, 0.0551], ["Si", 0.3335, 0.0007, 0.0547], ["Si", 0.1661, 0.1678, 0.0549], ["Si", 0.3329, 0.4992, 0.0551], ["Si", 0.5009, 0.834, 0.0552], ["Si", 0.4998, 0.3328, 0.0552], ["Si", 0.6666, 0.667, 0.055], ["Si", 0.8334, 0.9994, 0.0553], ["Si", 0.666, 0.1663, 0.0548], ["Si", 0.8328, 0.5, 0.0553], ["Si", 0.0001, 0.8334, 0.0549], ["Si", 0.0004, 0.3336, 0.0557], ["C", 0.1667, 0.5, 0.0689], ["C", 0.3333, 0.8333, 0.0689], ["C", 0.1667, 1.0, 0.0689], ["C", 0.3333, 0.3333, 0.0689], ["C", 0.5, 0.6667, 0.0689], ["C", 0.5, 0.1667, 0.0689], ["C", 0.6667, 0.5, 0.0689], ["C", 0.8333, 0.8333, 0.0689], ["C", 0.6667, 1.0, 0.0689], ["C", 0.8333, 0.3333, 0.0689], ["C", 0.0, 0.6667, 0.0689], ["C", 0.0, 0.1667, 0.0689], ["Si", 0.1667, 0.5, 0.1104], ["Si", 0.3333, 0.8333, 0.1104], ["Si", 0.1667, 1.0, 0.1104], ["Si", 0.3333, 0.3333, 0.1104], ["Si", 0.5, 0.6667, 0.1104], ["Si", 0.5, 0.1667, 0.1104], ["Si", 0.6667, 0.5, 0.1104], ["Si", 0.8333, 0.8333, 0.1104], ["Si", 0.6667, 1.0, 0.1104], ["Si", 0.8333, 0.3333, 0.1104], ["Si", 0.0, 0.6667, 0.1104], ["Si", 0.0, 0.1667, 0.1104], ["C", 0.1667, 0.6667, 0.1242], ["C", 0.3333, 0.0, 0.1242], ["C", 0.1667, 0.1667, 0.1242], ["C", 0.3333, 0.5, 0.1242], ["C", 0.5, 0.8333, 0.1242], ["C", 0.5, 0.3333, 0.1242], ["C", 0.6667, 0.6667, 0.1242], ["C", 0.8333, 0.0, 0.1242], ["C", 0.6667, 0.1667, 0.1242], ["C", 0.8333, 0.5, 0.1242], ["C", 0.0, 0.8333, 0.1242], ["C", 0.0, 0.3333, 0.1242], ["Si", 0.1667, 0.6667, 0.1656], ["Si", 0.3333, 0.0, 0.1656], ["Si", 0.1667, 0.1667, 0.1656], ["Si", 0.3333, 0.5, 0.1656], ["Si", 0.5, 0.8333, 0.1656], ["Si", 0.5, 0.3333, 0.1656], ["Si", 0.6667, 0.6667, 0.1656], ["Si", 0.8333, 0.0, 0.1656], ["Si", 0.6667, 0.1667, 0.1656], ["Si", 0.8333, 0.5, 0.1656], ["Si", 0.0, 0.8333, 0.1656], ["Si", 0.0, 0.3333, 0.1656], ["C", 1.0, 0.5, 0.1793], ["C", 0.1667, 0.8333, 0.1793], ["C", 0.0, 0.0, 0.1793], ["C", 0.1667, 0.3333, 0.1793], ["C", 0.3333, 0.6667, 0.1793], ["C", 0.3333, 0.1667, 0.1793], ["C", 0.5, 0.5, 0.1793], ["C", 0.6667, 0.8333, 0.1793], ["C", 0.5, 1.0, 0.1793], ["C", 0.6667, 0.3333, 0.1793], ["C", 0.8333, 0.6667, 0.1793], ["C", 0.8333, 0.1667, 0.1793], ["Si", 1.0, 0.5, 0.2208], ["Si", 0.1667, 0.8333, 0.2208], ["Si", 0.0, 0.0, 0.2208], ["Si", 0.1667, 0.3333, 0.2208], ["Si", 0.3333, 0.6667, 0.2208], ["Si", 0.3333, 0.1667, 0.2208], ["Si", 0.5, 0.5, 0.2208], ["Si", 0.6667, 0.8333, 0.2208], ["Si", 0.5, 1.0, 0.2208], ["Si", 0.6667, 0.3333, 0.2208], ["Si", 0.8333, 0.6667, 0.2208], ["Si", 0.8333, 0.1667, 0.2208], ["C", 0.1667, 0.6667, 0.2346], ["C", 0.3333, 0.0, 0.2346], ["C", 0.1667, 0.1667, 0.2346], ["C", 0.3333, 0.5, 0.2346], ["C", 0.5, 0.8333, 0.2346], ["C", 0.5, 0.3333, 0.2346], ["C", 0.6667, 0.6667, 0.2346], ["C", 0.8333, 0.0, 0.2346], ["C", 0.6667, 0.1667, 0.2346], ["C", 0.8333, 0.5, 0.2346], ["C", 0.0, 0.8333, 0.2346], ["C", 0.0, 0.3333, 0.2346], ["H", 0.1667, 0.6667, 0.2581], ["H", 0.3333, 0.0, 0.2581], ["H", 0.1667, 0.1667, 0.2581], ["H", 0.3333, 0.5, 0.2581], ["H", 0.5, 0.8333, 0.2581], ["H", 0.5, 0.3333, 0.2581], ["H", 0.6667, 0.6667, 0.2581], ["H", 0.8333, 0.0, 0.2581], ["H", 0.6667, 0.1667, 0.2581], ["H", 0.8333, 0.5, 0.2581], ["H", 0.0, 0.8333, 0.2581], ["H", 0.0, 0.3333, 0.2581], ["Ga", 0.0792, 0.478, 0.6697], ["O", 0.1257, 0.0073, 0.904], ["Ga", 0.1856, 0.9319, 0.8723], ["O", 0.3287, 0.2025, 0.8079], ["Ga", 0.4015, 0.2806, 0.7204], ["O", 0.535, 0.4202, 0.7433], ["O", 0.099, 0.0738, 0.6879], ["Ga", 0.1801, 0.7832, 0.7087], ["O", 0.916, 0.3281, 0.92], ["O", 0.8196, 0.9072, 0.8678], ["O", 0.9576, 0.3031, 0.6855], ["O", 0.3496, 0.5255, 0.7361], ["Si", 0.4884, 0.9677, 0.9283], ["Ga", 0.4618, 0.7509, 0.8664], ["Si", 0.7064, 0.6662, 0.786], ["Si", 0.1396, 0.612, 0.8849], ["Ga", 0.0162, 0.3336, 0.8545], ["O", 0.0896, 0.698, 0.7695], ["Ga", 0.2463, 0.2665, 0.7791], ["O", 0.5569, 0.6422, 0.8651], ["O", 0.8139, 0.0157, 0.6843], ["O", 0.315, 0.8961, 0.7992], ["Si", 0.9358, 0.2141, 0.7956], ["O", 0.0175, 0.0188, 0.6348], ["O", 0.6826, 0.8505, 0.9636], ["O", 0.3325, 0.6809, 0.7784], ["O", 0.4512, 0.1701, 0.698], ["Si", 0.0476, 0.4152, 0.9421], ["O", 0.3114, 0.1751, 0.9627], ["O", 0.3317, 0.3612, 0.6918], ["O", 0.8305, 0.6627, 0.9645], ["O", 0.3878, 0.5014, 0.9153], ["Ga", 0.4982, 0.0236, 0.7171], ["O", 0.8893, 0.0861, 0.9113], ["Ga", 0.513, 0.3565, 0.8172], ["O", 0.7318, 0.4598, 0.6944], ["O", 0.3863, 0.0298, 0.9161], ["O", 0.8537, 0.1685, 0.9664], ["Ga", 0.7522, 0.722, 0.8534], ["O", 0.824, 0.1788, 0.8665], ["Ga", 0.6368, 0.6729, 0.6594], ["O", 0.9986, 0.5068, 0.6371], ["O", 0.8958, 0.0718, 0.8178], ["Ga", 0.3605, 0.6408, 0.9301], ["O", 0.7894, 0.7869, 0.8124], ["O", 0.8262, 0.6743, 0.7607], ["O", 0.3369, 0.7076, 0.6369], ["O", 0.2711, 0.6197, 0.8661], ["O", 0.1435, 0.7615, 0.8888], ["O", 0.6865, 0.8342, 0.6368], ["Si", 0.3694, 0.5311, 0.7006], ["Ga", 0.9239, 0.9407, 0.668], ["O", 0.5062, 0.4865, 0.9642], ["Ga", 0.3535, 0.345, 0.9403], ["O", 0.6519, 0.0629, 0.9179], ["O", 0.6712, 0.1493, 0.6864], ["O", 0.6672, 0.3352, 0.6375], ["Ga", 0.5058, 0.4734, 0.8873], ["Ga", 0.3926, 0.0674, 0.8155], ["O", 0.3384, 0.881, 0.6842], ["O", 0.1628, 0.3337, 0.6386], ["O", 0.0585, 0.2179, 0.7751], ["O", 0.5601, 0.8961, 0.7253], ["Ga", 0.7858, 0.4687, 0.8779], ["Ga", 0.208, 0.0, 0.9388], ["Si", 0.6717, 0.2282, 0.7739], ["O", 0.6513, 0.5208, 0.8035], ["O", 0.3374, 0.671, 0.9666], ["Ga", 0.717, 0.4677, 0.7354], ["O", 0.0559, 0.9234, 0.782], ["Ga", 0.8447, 0.0085, 0.9479], ["O", 0.2503, 0.5646, 0.6878], ["Ga", 0.8765, 0.6183, 0.6723], ["Ga", 0.0102, 0.0658, 0.8821], ["O", 0.8224, 0.1611, 0.6371], ["Ga", 0.7474, 0.0046, 0.8462], ["Si", 0.2699, 0.7875, 0.7721], ["O", 0.4455, 0.8128, 0.9107], ["O", 0.5135, 0.5141, 0.6375], ["Si", 0.0064, 0.7854, 0.7609], ["O", 0.8221, 0.7585, 0.6837], ["O", 0.4825, 0.992, 0.6358], ["O", 0.3307, 0.1788, 0.6377], ["O", 0.5401, 0.3647, 0.8577], ["O", 0.0013, 0.4936, 0.9661], ["O", 0.8472, 0.6258, 0.8558], ["O", 0.1728, 0.8516, 0.963], ["Ga", 0.219, 0.2242, 0.6609], ["O", 0.3114, 0.861, 0.7393], ["O", 0.075, 0.9757, 0.8481], ["Si", 0.819, 0.1642, 0.6724], ["O", 0.0033, 0.0016, 0.9637], ["O", 0.1551, 0.358, 0.96], ["O", 0.2431, 0.1732, 0.7442], ["O", 0.06, 0.8505, 0.7275], ["O", 0.3614, 0.4536, 0.7904], ["O", 0.4134, 0.2894, 0.9073], ["Si", 0.3376, 0.8537, 0.6493], ["Ga", 0.733, 0.9275, 0.721], ["O", 0.8262, 0.6542, 0.6361], ["O", 0.9871, 0.4817, 0.872], ["O", 0.1881, 0.8417, 0.6362], ["O", 0.778, 0.1629, 0.7816], ["O", 0.5345, 0.646, 0.6929], ["O", 0.1146, 0.2571, 0.8711], ["O", 0.9928, 0.3537, 0.8163], ["O", 0.6893, 0.5312, 0.9069], ["O", 0.5861, 0.6933, 0.7706], ["O", 0.5554, 0.9109, 0.8451], ["Ga", 0.0677, 0.04, 0.7277], ["O", 0.6652, 0.3404, 0.9637], ["Si", 0.7962, 0.186, 0.9023], ["Ga", 0.6899, 0.5056, 0.9461], ["Ga", 0.4875, 0.1938, 0.8852], ["O", 0.0367, 0.627, 0.6897], ["O", 0.6916, 0.279, 0.8916], ["O", 0.1584, 0.5503, 0.9189], ["Si", 0.4083, 0.589, 0.7682], ["Ga", 0.6103, 0.2768, 0.674], ["O", 0.5835, 0.2212, 0.8059], ["Ga", 0.9775, 0.9514, 0.8142], ["O", 0.8859, 0.9633, 0.7417], ["O", 0.5458, 0.1338, 0.7513], ["O", 0.7816, 0.3899, 0.7619], ["O", 0.4878, 0.9767, 0.9635], ["O", 0.3732, 0.051, 0.857]]}, "structure_after_r2scan": {"lattice_angstrom": [[9.228, 5.328, 0.0], [-9.228, 5.328, 0.0], [0.0, 0.0, 45.617]], "sites_fractional": [["Si", 0.0001, 0.5002, 0.6011], ["Si", 0.1682, 0.8351, 0.6], ["Si", 0.0023, 0.0032, 0.5995], ["Si", 0.1661, 0.3342, 0.6021], ["Si", 0.3349, 0.6725, 0.6007], ["Si", 0.3338, 0.1697, 0.6015], ["Si", 0.5026, 0.5016, 0.6015], ["Si", 0.6714, 0.8328, 0.601], ["Si", 0.5005, 0.0013, 0.5996], ["Si", 0.6653, 0.3326, 0.6015], ["Si", 0.832, 0.6617, 0.6002], ["Si", 0.832, 0.1653, 0.601], ["C", 0.1663, 0.6671, 0.5867], ["C", 0.3338, 0.0027, 0.5867], ["C", 0.1684, 0.1701, 0.5868], ["C", 0.3334, 0.5025, 0.5887], ["C", 0.5039, 0.835, 0.5871], ["C", 0.5005, 0.3343, 0.5874], ["C", 0.6682, 0.6662, 0.5865], ["C", 0.8343, 0.001, 0.5869], ["C", 0.6669, 0.1671, 0.5874], ["C", 0.8334, 0.4974, 0.587], ["C", 0.9997, 0.8327, 0.5877], ["C", 0.9997, 0.3329, 0.5879], ["Si", 0.1664, 0.6664, 0.5456], ["Si", 0.3333, 0.0009, 0.5455], ["Si", 0.1673, 0.1679, 0.5457], ["Si", 0.3332, 0.5004, 0.5463], ["Si", 0.5009, 0.8333, 0.5457], ["Si", 0.5001, 0.3335, 0.546], ["Si", 0.6667, 0.6663, 0.5456], ["Si", 0.8332, 0.0001, 0.5456], ["Si", 0.6666, 0.1667, 0.5458], ["Si", 0.833, 0.4992, 0.5457], ["Si", 0.9999, 0.8329, 0.5457], ["Si", 0.0, 0.3331, 0.5461], ["C", 0.1667, 0.5, 0.5319], ["C", 0.3333, 0.8333, 0.5319], ["C", 0.1667, 1.0, 0.5319], ["C", 0.3333, 0.3333, 0.5319], ["C", 0.5, 0.6667, 0.5319], ["C", 0.5, 0.1667, 0.5319], ["C", 0.6667, 0.5, 0.5319], ["C", 0.8333, 0.8333, 0.5319], ["C", 0.6667, 1.0, 0.5319], ["C", 0.8333, 0.3333, 0.5319], ["C", 0.0, 0.6667, 0.5319], ["C", 0.0, 0.1667, 0.5319], ["Si", 0.1667, 0.5, 0.4904], ["Si", 0.3333, 0.8333, 0.4904], ["Si", 0.1667, 1.0, 0.4904], ["Si", 0.3333, 0.3333, 0.4904], ["Si", 0.5, 0.6667, 0.4904], ["Si", 0.5, 0.1667, 0.4904], ["Si", 0.6667, 0.5, 0.4904], ["Si", 0.8333, 0.8333, 0.4904], ["Si", 0.6667, 1.0, 0.4904], ["Si", 0.8333, 0.3333, 0.4904], ["Si", 0.0, 0.6667, 0.4904], ["Si", 0.0, 0.1667, 0.4904], ["C", 0.1667, 0.6667, 0.4765], ["C", 0.3333, 0.0, 0.4765], ["C", 0.1667, 0.1667, 0.4765], ["C", 0.3333, 0.5, 0.4765], ["C", 0.5, 0.8333, 0.4765], ["C", 0.5, 0.3333, 0.4765], ["C", 0.6667, 0.6667, 0.4765], ["C", 0.8333, 0.0, 0.4765], ["C", 0.6667, 0.1667, 0.4765], ["C", 0.8333, 0.5, 0.4765], ["C", 0.0, 0.8333, 0.4765], ["C", 0.0, 0.3333, 0.4765], ["Si", 0.1667, 0.6667, 0.4352], ["Si", 0.3333, 0.0, 0.4352], ["Si", 0.1667, 0.1667, 0.4352], ["Si", 0.3333, 0.5, 0.4352], ["Si", 0.5, 0.8333, 0.4352], ["Si", 0.5, 0.3333, 0.4352], ["Si", 0.6667, 0.6667, 0.4352], ["Si", 0.8333, 0.0, 0.4352], ["Si", 0.6667, 0.1667, 0.4352], ["Si", 0.8333, 0.5, 0.4352], ["Si", 0.0, 0.8333, 0.4352], ["Si", 0.0, 0.3333, 0.4352], ["C", 1.0, 0.5, 0.4215], ["C", 0.1667, 0.8333, 0.4215], ["C", 0.0, 0.0, 0.4215], ["C", 0.1667, 0.3333, 0.4215], ["C", 0.3333, 0.6667, 0.4215], ["C", 0.3333, 0.1667, 0.4215], ["C", 0.5, 0.5, 0.4215], ["C", 0.6667, 0.8333, 0.4215], ["C", 0.5, 1.0, 0.4215], ["C", 0.6667, 0.3333, 0.4215], ["C", 0.8333, 0.6667, 0.4215], ["C", 0.8333, 0.1667, 0.4215], ["Si", 1.0, 0.5, 0.38], ["Si", 0.1667, 0.8333, 0.38], ["Si", 0.0, 0.0, 0.38], ["Si", 0.1667, 0.3333, 0.38], ["Si", 0.3333, 0.6667, 0.38], ["Si", 0.3333, 0.1667, 0.38], ["Si", 0.5, 0.5, 0.38], ["Si", 0.6667, 0.8333, 0.38], ["Si", 0.5, 1.0, 0.38], ["Si", 0.6667, 0.3333, 0.38], ["Si", 0.8333, 0.6667, 0.38], ["Si", 0.8333, 0.1667, 0.38], ["C", 0.1667, 0.6667, 0.3661], ["C", 0.3333, 0.0, 0.3661], ["C", 0.1667, 0.1667, 0.3661], ["C", 0.3333, 0.5, 0.3661], ["C", 0.5, 0.8333, 0.3661], ["C", 0.5, 0.3333, 0.3661], ["C", 0.6667, 0.6667, 0.3661], ["C", 0.8333, 0.0, 0.3661], ["C", 0.6667, 0.1667, 0.3661], ["C", 0.8333, 0.5, 0.3661], ["C", 0.0, 0.8333, 0.3661], ["C", 0.0, 0.3333, 0.3661], ["H", 0.1667, 0.6667, 0.3427], ["H", 0.3333, 0.0, 0.3427], ["H", 0.1667, 0.1667, 0.3427], ["H", 0.3333, 0.5, 0.3427], ["H", 0.5, 0.8333, 0.3427], ["H", 0.5, 0.3333, 0.3427], ["H", 0.6667, 0.6667, 0.3427], ["H", 0.8333, 0.0, 0.3427], ["H", 0.6667, 0.1667, 0.3427], ["H", 0.8333, 0.5, 0.3427], ["H", 0.0, 0.8333, 0.3427], ["H", 0.0, 0.3333, 0.3427], ["Si", 0.9979, 0.4997, 0.0015], ["Si", 0.1654, 0.8332, 0.9989], ["Si", 0.9975, 0.9974, 0.0008], ["Si", 0.1602, 0.3358, 0.9991], ["Si", 0.3341, 0.6664, 0.0009], ["Si", 0.3293, 0.1663, 0.9998], ["Si", 0.5004, 0.4965, 0.0004], ["Si", 0.6672, 0.833, 0.9994], ["Si", 0.4978, 0.9941, 0.9985], ["Si", 0.6663, 0.331, 0.9993], ["Si", 0.8337, 0.6664, 1.0], ["Si", 0.8342, 0.1654, 0.0013], ["C", 0.1664, 0.6676, 0.0135], ["C", 0.3332, 0.0006, 0.0124], ["C", 0.1637, 0.1685, 0.0127], ["C", 0.332, 0.4966, 0.0129], ["C", 0.5005, 0.8323, 0.0139], ["C", 0.4978, 0.3295, 0.0135], ["C", 0.665, 0.665, 0.0133], ["C", 0.8328, 0.9976, 0.0145], ["C", 0.6641, 0.1632, 0.0126], ["C", 0.8316, 0.4988, 0.014], ["C", 0.9998, 0.8328, 0.0138], ["C", 0.9988, 0.3341, 0.0148], ["Si", 0.1665, 0.6674, 0.055], ["Si", 0.3337, 0.0003, 0.0546], ["Si", 0.166, 0.1675, 0.055], ["Si", 0.3329, 0.4989, 0.055], ["Si", 0.5006, 0.8336, 0.0551], ["Si", 0.4995, 0.3321, 0.0551], ["Si", 0.6662, 0.6665, 0.0549], ["Si", 0.833, 0.999, 0.0555], ["Si", 0.6657, 0.1658, 0.0547], ["Si", 0.8328, 0.4997, 0.0552], ["Si", 0.9997, 0.8329, 0.0551], ["Si", 0.0002, 0.3334, 0.0557], ["C", 0.1667, 0.5, 0.0689], ["C", 0.3333, 0.8333, 0.0689], ["C", 0.1667, 1.0, 0.0689], ["C", 0.3333, 0.3333, 0.0689], ["C", 0.5, 0.6667, 0.0689], ["C", 0.5, 0.1667, 0.0689], ["C", 0.6667, 0.5, 0.0689], ["C", 0.8333, 0.8333, 0.0689], ["C", 0.6667, 1.0, 0.0689], ["C", 0.8333, 0.3333, 0.0689], ["C", 0.0, 0.6667, 0.0689], ["C", 0.0, 0.1667, 0.0689], ["Si", 0.1667, 0.5, 0.1104], ["Si", 0.3333, 0.8333, 0.1104], ["Si", 0.1667, 1.0, 0.1104], ["Si", 0.3333, 0.3333, 0.1104], ["Si", 0.5, 0.6667, 0.1104], ["Si", 0.5, 0.1667, 0.1104], ["Si", 0.6667, 0.5, 0.1104], ["Si", 0.8333, 0.8333, 0.1104], ["Si", 0.6667, 1.0, 0.1104], ["Si", 0.8333, 0.3333, 0.1104], ["Si", 0.0, 0.6667, 0.1104], ["Si", 0.0, 0.1667, 0.1104], ["C", 0.1667, 0.6667, 0.1242], ["C", 0.3333, 0.0, 0.1242], ["C", 0.1667, 0.1667, 0.1242], ["C", 0.3333, 0.5, 0.1242], ["C", 0.5, 0.8333, 0.1242], ["C", 0.5, 0.3333, 0.1242], ["C", 0.6667, 0.6667, 0.1242], ["C", 0.8333, 0.0, 0.1242], ["C", 0.6667, 0.1667, 0.1242], ["C", 0.8333, 0.5, 0.1242], ["C", 0.0, 0.8333, 0.1242], ["C", 0.0, 0.3333, 0.1242], ["Si", 0.1667, 0.6667, 0.1656], ["Si", 0.3333, 0.0, 0.1656], ["Si", 0.1667, 0.1667, 0.1656], ["Si", 0.3333, 0.5, 0.1656], ["Si", 0.5, 0.8333, 0.1656], ["Si", 0.5, 0.3333, 0.1656], ["Si", 0.6667, 0.6667, 0.1656], ["Si", 0.8333, 0.0, 0.1656], ["Si", 0.6667, 0.1667, 0.1656], ["Si", 0.8333, 0.5, 0.1656], ["Si", 0.0, 0.8333, 0.1656], ["Si", 0.0, 0.3333, 0.1656], ["C", 1.0, 0.5, 0.1793], ["C", 0.1667, 0.8333, 0.1793], ["C", 0.0, 0.0, 0.1793], ["C", 0.1667, 0.3333, 0.1793], ["C", 0.3333, 0.6667, 0.1793], ["C", 0.3333, 0.1667, 0.1793], ["C", 0.5, 0.5, 0.1793], ["C", 0.6667, 0.8333, 0.1793], ["C", 0.5, 1.0, 0.1793], ["C", 0.6667, 0.3333, 0.1793], ["C", 0.8333, 0.6667, 0.1793], ["C", 0.8333, 0.1667, 0.1793], ["Si", 1.0, 0.5, 0.2208], ["Si", 0.1667, 0.8333, 0.2208], ["Si", 0.0, 0.0, 0.2208], ["Si", 0.1667, 0.3333, 0.2208], ["Si", 0.3333, 0.6667, 0.2208], ["Si", 0.3333, 0.1667, 0.2208], ["Si", 0.5, 0.5, 0.2208], ["Si", 0.6667, 0.8333, 0.2208], ["Si", 0.5, 1.0, 0.2208], ["Si", 0.6667, 0.3333, 0.2208], ["Si", 0.8333, 0.6667, 0.2208], ["Si", 0.8333, 0.1667, 0.2208], ["C", 0.1667, 0.6667, 0.2346], ["C", 0.3333, 0.0, 0.2346], ["C", 0.1667, 0.1667, 0.2346], ["C", 0.3333, 0.5, 0.2346], ["C", 0.5, 0.8333, 0.2346], ["C", 0.5, 0.3333, 0.2346], ["C", 0.6667, 0.6667, 0.2346], ["C", 0.8333, 0.0, 0.2346], ["C", 0.6667, 0.1667, 0.2346], ["C", 0.8333, 0.5, 0.2346], ["C", 0.0, 0.8333, 0.2346], ["C", 0.0, 0.3333, 0.2346], ["H", 0.1667, 0.6667, 0.2581], ["H", 0.3333, 0.0, 0.2581], ["H", 0.1667, 0.1667, 0.2581], ["H", 0.3333, 0.5, 0.2581], ["H", 0.5, 0.8333, 0.2581], ["H", 0.5, 0.3333, 0.2581], ["H", 0.6667, 0.6667, 0.2581], ["H", 0.8333, 0.0, 0.2581], ["H", 0.6667, 0.1667, 0.2581], ["H", 0.8333, 0.5, 0.2581], ["H", 0.0, 0.8333, 0.2581], ["H", 0.0, 0.3333, 0.2581], ["Ga", 0.0866, 0.4661, 0.6673], ["O", 0.1245, 0.9949, 0.905], ["Ga", 0.1934, 0.9228, 0.874], ["O", 0.3463, 0.189, 0.8072], ["Ga", 0.4014, 0.2698, 0.7192], ["O", 0.5379, 0.4054, 0.7424], ["O", 0.1032, 0.0641, 0.6878], ["Ga", 0.1835, 0.7678, 0.7088], ["O", 0.9187, 0.3201, 0.9199], ["O", 0.8176, 0.891, 0.8691], ["O", 0.9595, 0.2974, 0.685], ["O", 0.356, 0.5152, 0.7353], ["Si", 0.4956, 0.9555, 0.9276], ["Ga", 0.4625, 0.7348, 0.8678], ["Si", 0.7098, 0.6494, 0.7862], ["Si", 0.1391, 0.5968, 0.8845], ["Ga", 0.0149, 0.319, 0.8532], ["O", 0.0904, 0.6799, 0.7701], ["Ga", 0.2554, 0.2476, 0.7796], ["O", 0.5568, 0.6247, 0.8647], ["O", 0.8198, 0.0104, 0.6841], ["O", 0.3177, 0.8764, 0.799], ["Si", 0.9343, 0.1893, 0.7952], ["O", 0.0198, 0.0216, 0.635], ["O", 0.6814, 0.8454, 0.9636], ["O", 0.3334, 0.661, 0.7786], ["O", 0.4536, 0.1603, 0.6973], ["Si", 0.0458, 0.4077, 0.9427], ["O", 0.3043, 0.1654, 0.9623], ["O", 0.3318, 0.3511, 0.691], ["O", 0.8327, 0.664, 0.9644], ["O", 0.3848, 0.484, 0.9149], ["Ga", 0.504, 0.0122, 0.715], ["O", 0.9044, 0.0844, 0.9113], ["Ga", 0.5321, 0.3346, 0.8172], ["O", 0.7353, 0.4497, 0.6933], ["O", 0.4042, 0.0171, 0.9118], ["O", 0.8563, 0.1664, 0.9665], ["Ga", 0.7551, 0.708, 0.8541], ["O", 0.8243, 0.164, 0.8665], ["Ga", 0.6422, 0.6659, 0.6582], ["O", 0.9986, 0.5036, 0.637], ["O", 0.8852, 0.0473, 0.8179], ["Ga", 0.3588, 0.6235, 0.9304], ["O", 0.7913, 0.7682, 0.8131], ["O", 0.8305, 0.6609, 0.7611], ["O", 0.3351, 0.7044, 0.6367], ["O", 0.2724, 0.6045, 0.8663], ["O", 0.1436, 0.7465, 0.8881], ["O", 0.6882, 0.8297, 0.6367], ["Si", 0.374, 0.5223, 0.6998], ["Ga", 0.9283, 0.9336, 0.6677], ["O", 0.5075, 0.4814, 0.9637], ["Ga", 0.3656, 0.3323, 0.9392], ["O", 0.6659, 0.044, 0.9194], ["O", 0.6728, 0.1408, 0.6858], ["O", 0.6681, 0.3316, 0.637], ["Ga", 0.5057, 0.4572, 0.8866], ["Ga", 0.3995, 0.0473, 0.8149], ["O", 0.3411, 0.8744, 0.6843], ["O", 0.1616, 0.3328, 0.6388], ["O", 0.0639, 0.1869, 0.7784], ["O", 0.5652, 0.8846, 0.7237], ["Ga", 0.7775, 0.4494, 0.8773], ["Ga", 0.15, 0.9824, 0.9439], ["Si", 0.6776, 0.208, 0.772], ["O", 0.656, 0.5026, 0.803], ["O", 0.3346, 0.6655, 0.966], ["Ga", 0.7182, 0.4499, 0.7341], ["O", 0.0589, 0.9065, 0.7832], ["Ga", 0.8334, 0.0048, 0.947], ["O", 0.2532, 0.5552, 0.6875], ["Ga", 0.8807, 0.6097, 0.6714], ["Ga", 0.0125, 0.0523, 0.8812], ["O", 0.8223, 0.1561, 0.6368], ["Ga", 0.7445, 0.9871, 0.8473], ["Si", 0.2706, 0.7667, 0.772], ["O", 0.4541, 0.7966, 0.9112], ["O", 0.5107, 0.5092, 0.637], ["Si", 0.0102, 0.7703, 0.7616], ["O", 0.8284, 0.7529, 0.6837], ["O", 0.4815, 0.9893, 0.6358], ["O", 0.3318, 0.1768, 0.6373], ["O", 0.5616, 0.3524, 0.8579], ["O", 0.9975, 0.4892, 0.9656], ["O", 0.8513, 0.6135, 0.8571], ["O", 0.1657, 0.8447, 0.9632], ["Ga", 0.2153, 0.2155, 0.66], ["O", 0.3129, 0.8385, 0.7393], ["O", 0.0743, 0.9587, 0.8493], ["Si", 0.8218, 0.1572, 0.672], ["O", 0.9977, 0.9956, 0.9638], ["O", 0.151, 0.3534, 0.9607], ["O", 0.2472, 0.1596, 0.7438], ["O", 0.0659, 0.838, 0.7285], ["O", 0.361, 0.4356, 0.7897], ["O", 0.4107, 0.2726, 0.905], ["Si", 0.3372, 0.8505, 0.6492], ["Ga", 0.7376, 0.9138, 0.72], ["O", 0.8203, 0.6471, 0.6361], ["O", 0.9889, 0.4664, 0.8709], ["O", 0.1881, 0.8399, 0.6363], ["O", 0.7861, 0.143, 0.7775], ["O", 0.5397, 0.6353, 0.692], ["O", 0.1145, 0.239, 0.8676], ["O", 0.9812, 0.3298, 0.8151], ["O", 0.6864, 0.5152, 0.9071], ["O", 0.5885, 0.6758, 0.7711], ["O", 0.5528, 0.8941, 0.8461], ["Ga", 0.072, 0.0249, 0.7274], ["O", 0.6651, 0.3373, 0.9636], ["Si", 0.8003, 0.1771, 0.9022], ["Ga", 0.6948, 0.5046, 0.9465], ["Ga", 0.4912, 0.1745, 0.8854], ["O", 0.0401, 0.6187, 0.6889], ["O", 0.6949, 0.2618, 0.8927], ["O", 0.1582, 0.5389, 0.9187], ["Si", 0.4107, 0.5715, 0.768], ["Ga", 0.6101, 0.2669, 0.6729], ["O", 0.5954, 0.1979, 0.8052], ["Ga", 0.9787, 0.9364, 0.8148], ["O", 0.8899, 0.9513, 0.7411], ["O", 0.5476, 0.1152, 0.7501], ["O", 0.7822, 0.3717, 0.7606], ["O", 0.4887, 0.9724, 0.9628], ["O", 0.374, 0.0407, 0.8558]]}, "definitions": "The barrier for holes is the channel's valence edge less the insulator's, and that for electrons is the insulator's conduction edge less the channel's. By our own rule, the glass's valence edge passes over one filled level for every 20 anions, which in oxides usually puts it 0.2 to 0.7 eV under the highest, and with nitrogen can put it further. Its conduction edge passes over up to as many empty levels that are spread over fewer than ten atoms.", "run_times": ["r²SCAN and HSE06 on the channel's crystal (8 atoms): 8 s on 16 vCPUs (Intel Xeon).", "melt, quench and vibrations of the glass with PET-MAD, 6 runs (122 atoms): 1,129 to 1,487 s each on 4 vCPUs (Intel Xeon).", "r²SCAN relaxation of the glass in the DFT code, 6 runs (122 atoms): 143 to 1,063 s each on 16 vCPUs (AMD EPYC, Intel Xeon).", "levels of the glass in the DFT code, once with HSE06 and twice with dielectric-dependent PBE0, 6 runs (122 atoms): 358 to 1,308 s each on 16 vCPUs (AMD EPYC, Intel Xeon).", "melt and quench of the insulator on the channel with PET-MAD, 10 runs (294 atoms): 701 to 1,653 s each on 16 vCPUs (AMD EPYC, Intel Xeon).", "r²SCAN relaxation of the stack in the DFT code, 10 runs (390 atoms): 196 to 499 s each on 16 vCPUs (AMD EPYC, Intel Xeon)."]}